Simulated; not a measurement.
{"fragment": "MoH2Cp2", "formula": "MoC10H12", "abbreviations": {"Cp": "cyclopentadienyl, C5H5"}, "face": "β-Mo₂N(001)", "about": "Part of a network of reactions for the thermal atomic layer deposition of Mo2N on itself. The slab was cut from the crystal at rev-vdW-DF2's lattice (a = 4.244, c = 7.987 Å), and is 10.3 Å thick, with its lowest 67% of atoms held and Mo and N outermost. In rev-vdW-DF2 it had the lowest surface energy of 12 endings with the film's own formula, of 8 low-index faces that aren't polar, each in its smallest cell. In rev-vdW-DF2's tests of this slab with Cl, CO and an adatom, a finer k-mesh than the energies' moved an energy of adsorption by up to 0.03 eV (1.3%), a wider cell (where the site was the same) by 0.01 eV (0.4%), and more held layers by 0.01 eV (0.6%), where the percentages are of those energies' mean size. In rev-vdW-DF2 3.5% of the bulk crystal's phonon modes are imaginary, down to 125i cm⁻¹, so it may distort, though this slab didn't. By that functional's static energies this ending would take up more N wherever the film is stable, so a lone fragment here binds to a face that would probably be partly covered. Vibrations are taken on a rigid slab, so by the reduced mass the stretch of a bond to one of its N, other than H's, can be a quarter or more too low. The film is taken to be this form of the crystal, though it may grow in another, or be amorphous.", "method": "Plane-wave PAW DFT. rev-vdW-DF2 made the structures and vibrations, from starts that learned potentials proposed, and r²SCAN+rVV10, optB88-vdW and RPBE are single points on those structures. optB88-vdW is close kin to rev-vdW-DF2, so their agreement shows little, and RPBE has no dispersion, so it binds large fragments too weakly. A star marks what is adsorbed. Each fragment is alone in its cell on a clean face, where a film that grows is crowded and rough. Energies are electronic, with no zero-point energy unless they say so. The slab is Mo108N54, with its lowest 108 atoms held, in a cell of 1.62 nm² by 27.5 Å, with a dipole correction. Its k-mesh is 2×2 shifted for structures and 2×2 shifted for energies, which are extrapolated from a Gaussian smearing of 0.2 eV. Each energy had a search for lower electronic states. rev-vdW-DF2's also tested for a magnet, and the other methods have spin only where it found one. Free molecules and solids were relaxed in rev-vdW-DF2 too, in cells and meshes of their own, and each method has one cutoff for them and the slab. Atoms count as bonded within 1.22 times the sum of their covalent radii plus 0.1 Å, and hollows of different stacking aren't told apart. Wavenumbers are with the slab held still, so by the reduced mass the stretch of a bond to one of its atoms is too low, by up to about half where that atom is much the lighter.", "search": "The learned potential PET-MAD relaxed 112 starts, which were made by bringing the free molecule down onto the face, and as that could put its centre on the slab, 72 more that were docked. It then tried 96 changes to the lowest. Another learned potential relaxed 144 more starts. DFT relaxed 2 of the proposed structures.", "known_errors": ["Against 9 binding energies of H, O and small molecules on Ru, Rh and Ir, derived from measurements, the mean absolute error was 0.33 eV (29% of the mean size) in rev-vdW-DF2, 0.49 (43%) in r²SCAN+rVV10, 0.33 (29%) in optB88-vdW and 0.29 (25%) in RPBE. In rev-vdW-DF2, all of them were too strong. RPBE's error is mostly that of NH₃ and two alkanes, which it binds too weakly or not at all. In rev-vdW-DF2, 7 differences between them of over 0.2 eV (0.61 on average) were 25% off, and 100% had the right sign. So rev-vdW-DF2 missed our pass mark (0.2 eV and 25%, with differences under 50% off and 85% right in sign). Trends between faces are barely tested. No measured case had a halogen, a precursor or a large ligand, or was on Mo or a compound.", "In all 26 whole reactions that were checked against tabulated enthalpies (of metal halides, carbonyls and RuO₄), all four methods put the way from the gaseous precursor to the film too far uphill, by a mean 1.6 to 1.9 eV a molecule (47% to 57% of the mean size). Their spread doesn't show this error, and how it's shared among the steps is unknown.", "A random 75 early fragments were searched again, about three times as hard and from another seed. In rev-vdW-DF2 that found a state over 0.1 eV lower (3% of a mean formation energy) in 6 of them, by at most 0.8 eV. The larger ones among them had had about 50 to 65 starts on PET-MAD, where later ones have 112."], "first_starts_that_became_something_else_on_PET-MAD": {"MoH3(cyclo[CCHCHCHCH])(Cp)*": 10, "MoH2(cyclo[CCHCHCHCH])(Cp)* + H*": 5}, "adsorption_energy_eV": {"reaction": "MoH2Cp2(g) → MoH2Cp2*", "rev-vdW-DF2": -3.89, "r²SCAN+rVV10": -4.25, "optB88-vdW": -3.81, "RPBE": -1.31, "range": "2.94 eV, 89% of their mean size (0.44 eV without RPBE)", "signs": "agree"}, "formation_energy_eV": {"reaction": "Mo(solid) + 10 CH4(g) → MoH2Cp2* + 14 H2(g)", "rev-vdW-DF2": 7.9, "r²SCAN+rVV10": 8.93, "optB88-vdW": 7.97, "RPBE": 11.81, "range": "3.91 eV, 43% of their mean size (1.03 eV without RPBE)", "signs": "agree"}, "desorption": {"about": "Whole, by detailed balance with an ideal gas, assuming that every collision sticks with no barrier, on 15 sites a nm². It may react sooner. The adsorbate's atoms vibrate harmonically on a rigid slab, with imaginary modes and those under 50 cm⁻¹ raised to that, which understates the entropy of what is loosely bound.", "°C": [200, 300, 400], "rev-vdW-DF2_zero_point_change_on_adsorbing_eV": -0.15, "free_energy_of_adsorption_at_10_Pa_eV": {"rev-vdW-DF2": [-2.58, -2.28, -1.99], "r²SCAN+rVV10": [-2.94, -2.64, -2.35], "optB88-vdW": [-2.51, -2.21, -1.92], "RPBE": [0.0, 0.29, 0.59]}, "log10_rate_constant_per_s": {"rev-vdW-DF2": [-23.7, -16.4, -11.2], "r²SCAN+rVV10": [-27.6, -19.5, -13.9], "optB88-vdW": [-23.0, -15.7, -10.7], "RPBE": [3.7, 6.3, 8.0], "range": [31.3, 25.8, 21.9], "range_without_RPBE": [4.6, 3.8, 3.2]}}, "in_rev-vdW-DF2": {"bonded": "Mo to 4 Mo; C to 1 Mo (×2); C to 2 Mo (×2); H to 1 Mo (×2)", "bonds_to_the_slab_Å": {"Mo1–Mo(s)": [2.88, 2.9, 2.94, 2.94], "C4–Mo(s)": [2.29], "C6–Mo(s)": [2.34, 2.35], "C8–Mo(s)": [2.35, 2.41], "C10–Mo(s)": [2.42], "H22–Mo(s)": [1.9], "H23–Mo(s)": [1.92]}, "own_bonds_Å": {"Mo1–C4": 2.49, "C2–C4": 1.45, "Mo1–H5": 2.07, "C4–C6": 1.51, "C6–C8": 1.48, "C2–C10": 1.39, "C8–C10": 1.47, "Mo1–C12": 2.33, "Mo1–C14": 2.3, "C12–C14": 1.43, "Mo1–C16": 2.28, "C14–C16": 1.43, "Mo1–C18": 2.28, "C16–C18": 1.44, "Mo1–C20": 2.31, "C12–C20": 1.43, "C18–C20": 1.43, "Mo1–H22": 1.83, "Mo1–H23": 1.83}, "bader_charge_e": -1.16, "bader_charges_e": {"Mo1": 0.94, "C2": -0.01, "C4": -0.28, "C6": -0.29, "C8": -0.26, "C10": -0.17, "C12": -0.2, "C14": -0.11, "C16": -0.14, "C18": -0.14, "C20": -0.11}, "work_function_eV": {"clean": 4.16, "with_it": 3.64}, "d_band_centre_of_the_bonded_atoms_when_clean_eV": -0.32, "largest_move_of_a_slab_atom_Å": 0.19, "wavenumbers_cm-1": "64 82 98 104 143 148 167 176 231 251 283 321 332 351 371 528 543 562 570 675 689 713 743 771 774 790 791 802 819 829 844 859 872 880 907 948 964 970 988 1002 1020 1034 1043 1057 1089 1146 1174 1201 1230 1241 1249 1293 1324 1341 1345 1384 1397 1405 1454 2572 2580 2651 2934 3102 3123 3135 3143 3150 3155", "poses_and_their_eV_above_it_on_the_structures_mesh": [["Mo to 4 Mo; C to 1 Mo (×2); C to 2 Mo (×2); H to 1 Mo (×2)", 0.0], ["Mo to 4 Mo; C to 1 Mo (×4); C to 2 Mo; H to 1 Mo (×2)", 0.02]], "structure_Å": "Mo1 0.00 0.00 1.81; C2 -2.96 1.46 2.53; H3 -2.33 2.19 3.05; C4 -2.47 0.19 2.04; H5 -1.80 -0.43 2.73; C6 -3.67 -0.51 1.47; H7 -3.84 -1.56 1.87; C8 -4.79 0.46 1.53; H9 -5.82 0.11 1.82; C10 -4.30 1.65 2.22; H11 -4.92 2.47 2.59; C12 2.23 0.02 2.47; H13 3.19 0.03 1.91; C14 1.60 -1.14 3.02; H15 1.86 -2.17 2.79; C16 0.56 -0.71 3.90; H17 -0.08 -1.36 4.49; C18 0.55 0.73 3.90; H19 -0.11 1.37 4.49; C20 1.58 1.17 3.02; H21 1.83 2.20 2.78; H22 -0.35 1.79 1.63; H23 -0.41 -1.78 1.64; Mo(s) 2.08 0.01 -0.26; Mo(s) -2.12 0.02 -0.22; Mo(s) 0.05 -2.06 -0.20; Mo(s) 0.04 2.08 -0.20; Mo(s) -4.23 -2.02 -0.24; Mo(s) -6.30 0.02 -0.30; Mo(s) -4.34 2.03 -0.17"}, "notes_on_the_results": {"doubts": ["It has a ring that lies on the slab, and holds its Mo by only one carbon, so it's well on the way to splitting."]}, "run_times": ["a search for a fragment's poses with the learned potential PET-MAD (185 atoms): 2,723 s on 16 vCPUs (AMD EPYC).", "relaxations with a learned potential, and not DFT (185 atoms): 40 s on one shared H100.", "rev-vdW-DF2 relaxation of a slab, 3 runs (162 to 185 atoms): 446 to 1,065 s each on 16 vCPUs (AMD EPYC, Intel Xeon).", "rev-vdW-DF2 single point on a slab, with a search for lower electronic states, 4 runs (162 to 185 atoms): 73 to 1,205 s each on 16 vCPUs (AMD EPYC, Intel Xeon).", "r²SCAN+rVV10 single point on a slab, with a search for lower electronic states, 2 runs (162 to 185 atoms): 229 to 364 s each on 16 vCPUs (AMD EPYC).", "optB88-vdW single point on a slab, with a search for lower electronic states, 2 runs (162 to 185 atoms): 88 to 153 s each on 16 vCPUs (Intel Xeon).", "RPBE single point on a slab, with a search for lower electronic states, 2 runs (162 to 185 atoms): 68 to 107 s each on 16 vCPUs (AMD EPYC, Intel Xeon).", "rev-vdW-DF2 force constants of an adsorbate by finite differences in the DFT code, 4 runs (185 atoms): 1,529 to 4,855 s each on 16 vCPUs (AMD EPYC, Intel Xeon)."]}